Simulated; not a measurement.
{"formula": "Ti2Zn2Al7", "space_group": "C2/m", "property": "Bader charges", "method": {"name": "r²SCAN, with Bader's analysis of the density", "program": "our DFT code", "known_error": "In our tests on over 100 crystals, our DFT code's and VASP's mean charges of an element differed by 0.01 e in the median, and by about 0.3 e at most, in perchlorates, where our DFT code's match a calculation with all the electrons."}, "notes": ["Sites are numbered by element in the order of the structure's list, and are given only where an element's atoms differ by 0.05 e or more.", "A Bader charge is not an oxidation state: in a salt it's usually smaller, and in an alloy it also counts how the atoms share the space.", "Our own script averages the atoms' charges, and gives any maximum of the density on a bond between two like atoms of a non-metal or metalloid to those atoms.", "Electrons between the atoms, as in an electride, count as an atom's unless the density has a maximum there."], "structure": {"cell": {"a": 6.769, "b": 8.51, "c": 6.497, "beta": 107.57}, "sites": [["Ti", "4i", 0.4063, 0, 0.6803], ["Zn", "4g", 0, 0.2815, 0], ["Al", "2c", 0, 0, 0.5], ["Al", "4i", 0.1956, 0, 0.9776], ["Al", "8j", 0.1953, 0.2873, 0.6691]], "relaxed_in": "r²SCAN", "starting_structure": "a calculated one from the Alexandria database"}, "values": {"mean_charges_e": {"Ti": 0.89, "Zn": -1.15, "Al": 0.07}, "charges_of_unlike_sites_e": {"Al1": -0.35, "Al2": 0.28, "Al3": 0.08}, "mean_basin_volumes_Å3": {"Ti": 12.0, "Zn": 19.7, "Al": 16.4}}, "ground_state": {"method": "r²SCAN", "program": "our DFT code", "energy_above_hull_meV_per_atom": 101, "magnetic_order": "none"}, "run_times": {"this_property": ["Our DFT code, r²SCAN single point with Bader charges (11 atoms, 480 k-points): 12 s on 16 vCPUs (AMD EPYC)."]}}